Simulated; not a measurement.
{"formula": "FePd3Au2", "space_group": "Cmmm", "property": "magnetic moments under pressure", "method": {"name": "r²SCAN, from cells of slightly less and more volume with the shape and atoms relaxed, at 0 K", "program": "dft", "known_error": "In our tests of r²SCAN on three strongly magnetic metals, the net moment's fall with pressure was within 12% of the measured one in two of them, but three times too small in YFe₂, and in 29 crystals whose d ln m/d ln V was 1 or more, another meta-GGA found no magnetic order in half, and typically differed by a factor of two in the rest."}, "notes": ["The values leave out spin–orbit coupling.", "The remaining notes are on the crystal's structure and ground state.", "r²SCAN can give a metal moments that are too large, or that the real one lacks, and can choose the wrong order."], "values": {"log_moment_slope_with_log_volume": 0.14, "hydrostatic_bulk_modulus_GPa": 167}, "structure": {"cell": {"a": 4.104, "b": 12.333, "c": 7.342}, "sites": [["Fe", "4i", 0, 0.16, 0], ["Pd", "4k", 0, 0, 0.2423], ["Pd", "8n", 0, 0.3272, 0.2245], ["Au", "2b", 0.5, 0, 0], ["Au", "2c", 0.5, 0, 0.5], ["Au", "4j", 0, 0.1682, 0.5]], "relaxed_in": "r²SCAN", "starting_structure": "a guess, made by putting other elements into another crystal's structure, and relaxing or resizing it with learned potentials"}, "ground_state": {"method": "r²SCAN", "program": "dft", "energy_above_hull_meV_per_atom": 0, "magnetic_order": "ferromagnetic"}, "notes_on_the_results": {"notes": ["With 2% less and more volume (steps of 0.02 in ln V), and the shape and atoms relaxed, in the same magnetic order, the pressure changes by +3.54 and −3.16 GPa, which is a bulk modulus of 167 GPa. Each 1% of volume changes a by 0.40%, b by 0.39% and c by 0.20%.", "The integral of the spin density's size, which is 0.77 μB per atom, changes by −0.29% when squeezed and by +0.26% when stretched, so d ln m/d ln V is 0.14. The net moment changes by −0.009 and +0.008 μB per formula unit."]}, "run_times": {"this_property": ["r²SCAN relaxation in a fixed cell, 6 runs (12 atoms, 480 k-points, spin-polarised): from 30 s to 70 s (both of those: 3 steps) on 16 vCPUs, summing to 5.1 min."]}}